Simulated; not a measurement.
{"formula": "CsAgCdF6", "space_group": "Imma", "property": "refractive index and optical absorption", "method": {"name": "r²SCAN by independent particles, moved to HSE06's gap, without excitons, local fields, phonons or spin–orbit coupling", "program": "dft", "known_error": "In our tests on 54 crystals with direct gaps over 1.2 eV, it missed the refractive index measured below the gap by 3% on average, while Abbe numbers were about a quarter too high, and absorption near the edge was often only half the measured."}, "notes": ["If this gap lies between the filled and the empty d levels of Ag, excitations within that shell can absorb light far below it.", "The onsets share the error of HSE06's gap. In our one test on a compound with trivalent Cu, Ag or Au, the mixed-valent AgO, HSE06's gap was a few tenths of an eV narrower than the measured one, though it often overstates other metals' gaps between d levels.", "The remaining notes are on the crystal's structure and ground state.", "In our tests on oxides and fluorides of Cu or Ag that is beyond divalent, the gap in r²SCAN was typically 45 to 65% narrower than HSE06's, which may itself be too wide."], "caution": "Some of these results are doubtful; see the notes after them.", "values": {"refractive_index_at_long_wavelengths": 1.64, "electronic_permittivity": 2.7, "refractive_index_at_589_nm": 1.69, "refractive_index_at_589_nm_by_polarisation": {"along a": 1.77, "along b": 1.49, "along c": 1.78}, "birefringence_at_long_wavelengths": 0.242, "birefringence_at_589_nm": 0.288, "abbe_number": null, "onset_of_direct_absorption_at_1_per_μm_eV": 2.88, "onset_above_band_gap_eV": 0.34, "onset_of_direct_absorption_at_10_per_μm_eV": 4.63, "direct_absorption_at_589_nm_per_μm": 0, "efficiency_of_an_ideal_solar_cell_0.5_μm_thick_by_direct_absorption_percent": 4.5}, "structure": {"cell": {"a": 7.119, "b": 8.535, "c": 10.438}, "sites": [["Cs", "4e", 0, 0.25, 0.6497], ["Ag", "4a", 0, 0, 0], ["Cd", "4c", 0.25, 0.25, 0.25], ["F", "4e", 0, 0.25, 0.1161], ["F", "4e", 0, 0.25, 0.3714], ["F", "16j", 0.1911, 0.0202, 0.869]], "relaxed_in": "r²SCAN", "starting_structure": "a calculated one from the Alexandria database"}, "ground_state": {"method": "r²SCAN", "program": "dft", "energy_above_hull_meV_per_atom": 72, "magnetic_order": "none"}, "notes_on_the_results": {"notes": ["Every transition is moved up by 1.55 eV, which makes the least direct gap 2.69 eV, as in HSE06. The band gap in HSE06 is 2.54 eV, and without phonons nothing is absorbed between the two.", "The transition across r²SCAN's least direct gap, at Γ, is forbidden or nearly so: its Kane energy 2|p|²/m is under 0.01 eV. The first transition at that point whose mean Kane energy is 1 eV or more lies 2.90 eV higher.", "Some polarisation reaches 1 per μm at 2.84 eV, but from 3.43 to 3.90 eV none does, and only at 3.94 eV do they all. By axis, it is first reached at 2.84 eV along a, 3.94 eV along b and 2.87 eV along c. In between, the strongest absorption falls back to 0.27 per μm, at 3.69 eV.", "Up to 10 eV, the mean ε₂, smoothed by 0.1 eV, has peaks of 0.32 at 3.1 eV, 1.9 at 5.1 eV, 3.3 at 6.1 eV and 0.86 at 9.0 eV.", "The mean index rises by 0.0424 from 656 to 486 nm, for an Abbe number of 16.2, which doesn't count, since the crystal absorbs at or near those wavelengths.", "Sunlight (AM1.5G) offers 5.7 mA/cm² above the band gap of 2.54 eV, of which a film 500 nm thick on a mirror, with no reflection at its front, absorbs 2.2 by direct transitions. With only the radiative loss of a perfect absorber with that gap, a film's efficiency would be 4.5%. That is as uncertain as the absorption near the edge.", "The shift exceeds the gap that it corrects, so the strength of the absorption near the edge is uncertain.", "A weaker band lies below the main absorption, and the onset at 1 per μm may be either's.", "In hindsight, the test on AgO probably shows no error of HSE06's."]}, "run_times": {"this_property": ["HSE06 single point (18 atoms, 4×4×4 k-mesh): 52 s on 16 vCPUs (Intel Xeon).", "r²SCAN single point with independent-particle optics (18 atoms, 96 k-points, 48-point k-mesh for the optics, 154 bands, k·p interpolation between the k-points): 1.7 min on 4 vCPUs (Intel Xeon).", "r²SCAN single point with independent-particle optics (18 atoms, 96 k-points, 1 k-point for the optics, 25 empty bands): 42 s on 4 vCPUs (Intel Xeon).", "Together these used 24 vCPU-minutes."]}}